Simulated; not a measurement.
{"formula": "YPd2Ge", "space_group": "Pnma", "property": "surface energy and work function", "of": {"face": "(1 0 0)", "termination": "Y, with Ge at 0.68 Å beneath it as cut"}, "method": {"name": "r²SCAN on a slab", "program": "dft", "known_error": "In our r²SCAN tests, work functions were 0.2 eV too low on average and up to 0.7 (37 faces of 16 crystals), and five elements' mean surface energies within 21% of measurement; compounds' are untested."}, "notes": ["The surface stress is rough: in our test on one face of a metal, it went from 0.8 to 1.9 N/m with the mesh and the thickness.", "The cut breaks 20.3 Y–Pd (3.03 to 3.21 Å), 10.1 Pd–Ge (2.65 Å), 10.1 Y–Ge (3.00 to 3.01 Å) and 5.1 Pd–Pd (2.94 Å) bonds per nm², for the two new faces together.", "The slab is bare and stoichiometric. A learned potential (PET-OMat) chose its cut and starting positions, from which r²SCAN relaxed it. A reconstruction may have been missed, and no other thickness was tried."], "values": {"surface_energy_J_per_m2": 1.44, "work_function_eV": 2.93, "tensile_surface_stress_averaged_over_directions_N_per_m": 1.8, "outer_atoms_move_out_from_slab_middle_A": {"Y": -0.28}}, "structure": {"cell": {"a": 7.395, "b": 7.067, "c": 5.577}, "sites": [["Y", "4c", 0.0295, 0.25, 0.1457], ["Pd", "8d", 0.1808, 0.0519, 0.5881], ["Ge", "4c", 0.3791, 0.25, 0.8551]], "relaxed_in": "r²SCAN", "starting_structure": "a calculated one from the Materials Project", "slab": {"atoms": 32, "thickness_A": 14.8, "surface_cell": {"a": 5.58, "b": 7.07, "gamma": 90.0}}}, "ground_state": {"method": "r²SCAN", "program": "dft", "energy_above_hull_meV_per_atom": 0, "magnetic_order": "none"}, "run_times": {"this_property": ["The learned potential PET-OMat, first guess at the structure, which DFT may not use (16 atoms): 10 s on 4 vCPUs (Intel Xeon).", "The learned potential PET-OMat, screening and relaxations of candidate slabs, 3 runs (at most 112 atoms): from 62 s (1 face) to 4.0 min (12 faces) on 16 vCPUs (AMD EPYC), summing to 6.4 min.", "r²SCAN relaxation in a fixed cell, 4 runs (cell with vacuum): from 47 s (32 atoms, 42 k-points, 5 steps) to 3.2 min (64 atoms, 20 k-points, 6 steps) on 16 vCPUs (AMD EPYC), summing to 6.2 min.", "r²SCAN single point, 8 runs: from 29 s (16 atoms, 720 k-points) to 2.7 min (64 atoms, 40 k-points, cell with vacuum) on 16 vCPUs (AMD EPYC), summing to 8.7 min.", "Together these used 5.7 vCPU-hours.", "These runs were for 4 cuts of its faces together."]}}